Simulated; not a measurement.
{"formula": "BiSb3Te6", "space_group": "Cm", "property": "point defect", "of": {"defect": "Sb vacancy", "site": ["Sb", "2a", 0.1931, 0, 0.3981]}, "method": {"name": "r²SCAN+rVV10 supercell at one k-point, searched from several starting structures in PBEsol, corrected for its size, and set against HSE06's band edges", "program": "VASP 6.6.1, with our DFT code for the band edges and the permittivity, and pydefect 0.10.1 for the correction", "known_error": "This sort of defect wasn't checked systematically, but donors' levels deeper than 0.1 eV were 0.4 eV from measured ones on average, and anion vacancies' 0.6 eV; formation energies were 0.5 eV off for Schottky and Frenkel pairs, nearly all in halides, and a like calculation of neutral oxygen vacancies was 0.8 eV off."}, "notes": ["At a charge of −1 or above, the vacancy's holes can bond the anions around it in many ways. So further starting structures brought those anions together, or moved one towards the empty site. The most promising new structures, if any, were also relaxed in r²SCAN+rVV10, and count where it finds them clearly lower. A still lower one isn't ruled out.", "Only the nearest neighbours are listed, so longer bonds may be left out.", "The remaining notes are on the crystal's structure and ground state.", "The ground state's two gaps alone don't show whether spin–orbit coupling has inverted the bands.", "Without spin–orbit coupling, the gap in r²SCAN+rVV10 of a compound of Pb, Bi or Po can be far wider than the real one, as it is in PbTe and Bi₂Te₃.", "With spin–orbit coupling a gap in r²SCAN+rVV10 is usually too narrow, unless the bands are inverted, so it needn't be nearer the real one than the gap without."], "caution": "Some of these results are doubtful; see the notes after them.", "values": {"host_band_gap_eV": 0.52, "stable_charges": [0, -1, -2, -3], "transition_levels": [{"charges": "0/-1", "above_valence_band_eV": 0.0, "below_conduction_band_eV": 0.52, "kind": "shallow acceptor"}, {"charges": "-1/-2", "above_valence_band_eV": 0.0, "below_conduction_band_eV": 0.51, "kind": "shallow acceptor"}, {"charges": "-2/-3", "above_valence_band_eV": 0.01, "below_conduction_band_eV": 0.51, "kind": "shallow acceptor"}], "formation_energy_with_fermi_level_at_valence_band_top_eV": {"+1": 1.31, "0": 0.94, "-1": 0.94, "-2": 0.94, "-3": 0.95}, "formation_energy_with_fermi_level_in_mid_gap_eV": 0.18, "growth_for_these_energies": {"favours_the_defect": "most", "chemical_potentials_from_elements_at_0_K_eV": {"Sb": -0.33}, "in_equilibrium_with": ["elemental Te", "solid Bi₂Te₃ from the Materials Project"]}, "opposite_growth": {"chemical_potentials_from_elements_at_0_K_eV": {"Sb": 0.0}, "in_equilibrium_with": ["elemental Sb"], "adds_to_formation_energy_eV": 0.33}}, "structure": {"cell": {"a": 20.88, "b": 4.313, "c": 7.473, "beta": 96.87}, "sites": [["Bi", "2a", 0, 0, 0], ["Sb", "2a", 0.1931, 0, 0.3981], ["Sb", "2a", 0.4961, 0, 0.5022], ["Sb", "2a", 0.6881, 0, 0.8981], ["Te", "2a", 0.095, 0, 0.6962], ["Te", "2a", 0.2715, 0, 0.0896], ["Te", "2a", 0.4147, 0, 0.7988], ["Te", "2a", 0.5965, 0, 0.2028], ["Te", "2a", 0.7718, 0, 0.5937], ["Te", "2a", 0.9153, 0, 0.3132]], "relaxed_in": "r²SCAN+rVV10", "starting_structure": "a calculated one from the Alexandria database"}, "ground_state": {"method": "r²SCAN+rVV10", "program": "our DFT code", "energy_above_hull_meV_per_atom": 0, "magnetic_order": "none"}, "notes_on_the_results": {"notes": ["Charges from +3 to −3 were calculated, in a supercell of 50 atoms whose images lie 11.4 Å apart. There, at one mean-value k-point, away from Γ, VASP relaxed 39 defect structures with PBEsol, and then, with r²SCAN+rVV10, the best at each charge that the defect held. A relaxation stops, often at its first step in the second functional, once it is predicted to gain under 4 meV more in the first or 8 meV in the second, and that gain is counted. One that runs out of steps may have up to 50 meV left. The size correction (after Kumagai and Oba) uses a static permittivity of 24 to 196 by axis, from our DFT code's perturbation theory with r²SCAN. That functional gives this crystal a direct gap of only 0.38 eV, so the permittivity is a rough one, from a coarse k-mesh that avoids the points of high symmetry. Of three sites it is on the one that is lowest at a charge of −3, by 0.03 and 0.06 eV in PBEsol. Its other charges were started only there, and on another site its levels may differ.", "Aligned by the mean electrostatic potential, HSE06's valence-band top lies 0.12 eV below r²SCAN+rVV10's, and its conduction-band bottom 0.04 eV above r²SCAN+rVV10's, whose gap is 0.35 eV with the supercell's settings. These values leave out spin–orbit coupling, which narrows the ground state's gap by 0.29 eV. Unless it is said below, a deep level stays put while those edges move, so its depth changes by that edge's shift.", "The level (0/−1) is shallow: no deeper state of its hole was found by a search that began in PBEsol, and a hydrogen-like model with a calculated band mass of 0.16 free-electron masses binds it by under 0.01 eV. The level (−1/−2) is shallow: no deeper state of its hole was found by a search that began in PBEsol, and a hydrogen-like model with a calculated band mass of 0.16 free-electron masses binds it by under 0.01 eV. The level (−2/−3) is shallow: no deeper state of its hole was found by a search that began in PBEsol, and a hydrogen-like model with a calculated band mass of 0.16 free-electron masses binds it by under 0.01 eV. No positive state was found to be stable in the gap (though the crossing (+1/−3) lies only 0.09 eV inside the valence band).", "At a charge of −3, its 6 nearest Te (at first 2.98 to 3.20 Å away) move about 0.05 Å inwards.", "At a charge of +1 it or the atoms near it can rearrange, but the best such structure that was found misses being stable by 0.37 eV where it comes nearest: one Te atom nearby moves 2.7 Å, into the empty site, and then has 4 Te at 2.86 to 3.39 Å.", "With the Fermi level at the valence-band top, the formation energy is 1.97 eV at a charge of +3 and 1.63 eV at +2. By these runs those charges are never stable, and in a larger cell the defect may not keep them.", "With the Fermi level less than 0.20 eV below the conduction-band bottom its energy is below zero, so it would form until it had pushed the Fermi level back."]}, "run_times": {"this_property": ["Our DFT code, r²SCAN single point, 2 runs (10 atoms): 8 s (36 k-points) and 26 s (135 k-points) on 4 vCPUs (AMD EPYC).", "Our DFT code, r²SCAN single point with band energies (10 atoms, 80 k-points, bands at 130 k-points): 25 s on 16 vCPUs (AMD EPYC).", "Our DFT code, r²SCAN single point with band energies, 3 runs (10 atoms): from 19 s (64 k-points, bands at 4 k-points) to 23 s (80 k-points, bands at 5 k-points) on 4 vCPUs (AMD EPYC), summing to 63 s.", "Our DFT code, HSE06 single point with band energies (10 atoms, 64 k-points, bands at 6 k-points): 6.8 min on 16 vCPUs (AMD EPYC).", "Our DFT code, r²SCAN DFPT permittivity and Born charges with their ground state (10 atoms, 25 k-points): 2.1 min on 16 vCPUs (AMD EPYC).", "Our DFT code, r²SCAN DFPT Γ-point phonons with their ground state (10 atoms, 25 k-points): 9.8 min on 16 vCPUs (AMD EPYC).", "pydefect, finite-size charge corrections, 46 runs: 2 to 3 s each on 4 vCPUs, summing to 1.7 min.", "Its runs, timed or not, include those on the perfect crystal, and any on an element, but not those behind its hull of competing phases."]}}